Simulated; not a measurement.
{"material": "amorphous Al₄₆Hf₃₂Si₂₂ oxide", "nominal_atomic_percent": {"Al": 16.61, "Hf": 11.55, "O": 63.9, "Si": 7.94}, "how_its_cells_were_made": "The learned potential PET-MAD-S 1.6 cooled 6 melts of about 99 atoms (starting temperature 4000 to 4400 K) at 88 to 97 K/ps, with its pressure corrected to DFT's, to 45% of their starting temperature, and then to 300 K in a few ps. VASP, in r²SCAN+rVV10 without spin, then relaxed each glass's atoms and volume at 0 K. Springs kept the hot anions from pairing. So fast a quench leaves more disorder than a real glass has, and the composition may really crystallise or unmix.", "cell": "Number 6 of 6. One cell's values scatter about the glass's.", "atoms_in_the_cell": {"Al": 16, "Hf": 12, "O": 62, "Si": 7}, "structure": {"method": "A learned potential's quench, last relaxed in r²SCAN+rVV10 by our DFT code.", "cubic_cell_side_angstrom": 10.524, "positions_angstrom": {"Al": [[8.32, 10.47, 5.93], [2.01, 9.77, 0.74], [6.64, 3.82, 4.73], [3.16, 8.94, 8.32], [3.66, 9.76, 5.47], [8.85, 4.46, 2.54], [5.02, 6.89, 5.18], [2.93, 4.51, 6.19], [10.38, 7.47, 10.44], [2.63, 5.86, 9.33], [8.97, 1.51, 0.32], [5.67, 1.87, 0.39], [6.22, 8.64, 6.99], [0.86, 9.42, 6.08], [8.18, 8.98, 3.13], [1.9, 6.79, 4.95]], "Hf": [[10.09, 4.34, 9.95], [0.16, 10.3, 9.17], [0.47, 2.02, 5.44], [7.46, 1.38, 2.81], [0.54, 6.14, 7.41], [8.38, 3.11, 7.5], [7.16, 9.32, 10.33], [5.4, 0.87, 7.97], [0.96, 2.42, 1.71], [7.9, 6.47, 5.3], [2.07, 2.61, 8.37], [5.92, 6.32, 2.35]], "O": [[3.68, 1.62, 8.54], [3.01, 8.62, 1.59], [3.5, 6.11, 5.5], [8.7, 10.49, 9.86], [5.88, 0.39, 9.93], [1.29, 5.28, 5.79], [10.19, 8.14, 8.67], [0.74, 7.69, 6.01], [9.76, 9.75, 7.04], [9.0, 1.71, 6.16], [8.61, 7.78, 0.22], [2.29, 9.91, 9.52], [4.52, 7.38, 3.34], [7.77, 4.39, 5.99], [9.12, 6.61, 7.04], [2.61, 3.49, 1.83], [2.55, 8.52, 4.47], [4.05, 10.06, 3.54], [0.83, 0.2, 4.97], [0.49, 9.0, 0.44], [6.16, 5.5, 4.32], [4.9, 9.23, 8.18], [10.19, 4.26, 7.81], [6.81, 10.41, 6.83], [5.19, 1.24, 1.99], [0.52, 2.72, 3.65], [9.77, 8.27, 3.11], [10.32, 6.3, 1.29], [1.31, 3.37, 10.1], [6.27, 7.16, 0.41], [2.64, 4.67, 8.0], [2.09, 2.86, 6.28], [4.98, 8.64, 5.63], [3.47, 1.98, 3.89], [4.5, 3.64, 5.76], [2.64, 7.29, 8.36], [6.28, 6.83, 6.47], [7.32, 2.09, 0.86], [0.33, 1.09, 0.17], [7.7, 5.49, 1.6], [4.6, 3.15, 0.06], [8.14, 8.48, 5.95], [7.31, 9.76, 1.76], [3.45, 5.54, 0.25], [9.85, 3.67, 1.34], [9.03, 2.67, 9.42], [4.95, 4.66, 2.17], [0.7, 1.24, 7.87], [7.54, 8.43, 8.38], [1.37, 6.59, 3.32], [2.47, 9.6, 6.82], [4.33, 0.83, 6.02], [6.06, 2.14, 4.54], [2.46, 0.72, 1.75], [0.78, 6.04, 9.53], [7.21, 7.56, 3.6], [8.06, 10.44, 4.18], [8.32, 5.44, 9.61], [7.81, 3.37, 3.41], [9.28, 1.25, 2.1], [9.38, 5.71, 3.7], [6.59, 2.44, 7.92]], "Si": [[8.94, 8.23, 7.49], [10.38, 6.8, 2.84], [3.85, 4.19, 1.06], [3.43, 8.55, 3.1], [3.78, 0.94, 2.7], [4.52, 2.17, 5.12], [7.74, 6.4, 0.21]]}}, "density": {"method": "The volume that VASP's r²SCAN+rVV10 gave after the learned potential's quench.", "known_error": "It was 4% from the measured density (root mean square) in 45 oxide glasses and dense films.", "g_per_cm3": 5.36}, "thermal_conductivity": {"method": "Calculated by the harmonic theory of Allen and Feldman, in r²SCAN+rVV10 without spin, by our plane-wave PAW DFT code. That relaxed the cell's atoms again at its volume, to 0.003 eV/Å, and found its force constants by perturbation theory, at 500 eV and Γ. They were interpolated to 4×4×4 wavevectors, with the long-ranged forces of the Born charges. A mode's diffusivity sums its couplings to the others by the heat flux, and we gave that sum's delta function a Gaussian's standard deviation of 1.4 meV, which is four spacings of the lower half of the modes. The modes have Bose–Einstein statistics, and the structure is frozen at every temperature. Anharmonicity, the long free paths of sound waves, any electrons' heat and a film's interfaces are left out.", "known_error": "It usually reads low, and it failed its check on films. For about 55 bulk oxide glasses at room temperature, it gave a median 0.8 of the measured value, and 0.65 to 1.1 for eight in ten. About a quarter of those were measured as diffusivities, which we multiplied by our own heat capacities. For 19 oxide and nitride films the median was 0.8 too, but that range was 0.5 to 1.6, and it predicted the changes between one laboratory's films no better than assuming none. In–Zn and In–Ga–Zn oxides read 0.45 to 0.75, and no oxide of Hf or Zr could be checked. Other temperatures are nearly unchecked, and the cold values can be much lower still, as Si₃N₄'s was at 100 K.", "at_300_k_w_per_m_k": 0.821, "along_x_y_and_z_at_300_k_w_per_m_k": [0.783, 0.88, 0.798], "by_temperature_w_per_m_k": {"100 K": 0.352, "150 K": 0.516, "200 K": 0.647, "250 K": 0.746, "300 K": 0.821, "400 K": 0.919, "500 K": 0.978, "600 K": 1.01}}, "dielectric_response": {"method": "Perturbation theory in r²SCAN+rVV10 by our DFT code, on a shifted 2×2×2 mesh, with the ions' part from the harmonic modes at Γ. One soft mode can dominate that part in a cell.", "known_error": "These weren't themselves checked against measurements. In 356 oxide cells both constants were a median 2% above those of a method in VASP, whose static constant erred by about 25% against measured oxides. That one was 1.6 to 1.8 times too high for five of nine films with much La or Zr, and only 0.4 to 0.6 of the four highest measured constants, those of Nb₂O₅, SrTa₂O₆, LaLuO₃ and a bismuth borate.", "electronic_dielectric_constant": 3.21, "static_dielectric_constant": 11.9, "mean_born_charges_e": {"Al": 2.86, "Hf": 4.71, "O": -2.02, "Si": 3.31}}, "run_times": ["r²SCAN+rVV10 relaxation, perturbation theory with a field and Allen–Feldman sums in our DFT code (97 atoms): 440 s on 16 vCPUs (AMD EPYC)."]}